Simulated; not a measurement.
{"formula": "Sr2Rh12As7", "space_group": "P-6", "property": "relaxed structure and formation energy", "method": {"name": "r²SCAN", "program": "dft", "known_error": "On compounds other than oxides and halides in our tests, it missed measured formation enthalpies by 0.06 eV per atom and volumes by 1.6% on average. Its competing phases and elements may have used any of our builds. Put on one zero, their energies agreed within 0.13 meV per atom in nine of ten, but about one magnetic run in fifty ended in another state."}, "notes": ["A learned potential took the relaxation's first steps, and DFT finished it. No distortion of lower symmetry was looked for, except any that an order of spins or orbitals brings, so the crystal may be unstable against one.", "The hull is built from a list of measured and predicted phases of these elements, in the same method. Most of those were relaxed by a learned potential and then loosely by DFT, which in a few left the potential's cell as it was.", "In our tests the cohesive energies of 22 transition metals missed by 0.4 eV per atom on average, and a compound carries its elements' errors in proportion.", "The states at the Fermi level are averaged over about 0.1 eV.", "A label such as Sr1 counts that element's sites, in the structure's order.", "The formation energy is relative to fcc Sr (ferromagnetic in r²SCAN, unlike the real metal; the moments lower that metal by about 8 meV per Sr atom), fcc Rh and black As (not its usual form)."], "structure": {"cell": {"a": 9.988, "c": 3.91}, "sites": [["Sr", "1a", 0, 0, 0], ["Sr", "1d", "1/3", "2/3", 0.5], ["Rh", "3j", 0.1075, 0.3935, 0], ["Rh", "3j", 0.3961, 0.2157, 0], ["Rh", "3k", 0.0506, 0.7745, 0.5], ["Rh", "3k", 0.5248, 0.0792, 0.5], ["As", "1e", "2/3", "1/3", 0], ["As", "3j", 0.0694, 0.6211, 0], ["As", "3k", 0.266, 0.0437, 0.5]], "relaxed_in": "r²SCAN", "before_relaxation": {"source": "a calculated one from the Alexandria database", "space_group": "P-6", "cell": {"a": 10.074, "c": 3.939}, "sites": [["Sr", "1a", 0, 0, 0], ["Sr", "1d", "1/3", "2/3", 0.5], ["Rh", "3j", 0.1079, 0.3942, 0], ["Rh", "3j", 0.3955, 0.2147, 0], ["Rh", "3k", 0.05, 0.7739, 0.5], ["Rh", "3k", 0.5265, 0.0821, 0.5], ["As", "1e", "2/3", "1/3", 0], ["As", "3j", 0.0691, 0.6209, 0], ["As", "3k", 0.2655, 0.0429, 0.5]]}}, "values": {"formation_energy_eV_per_atom": -0.68, "energy_above_hull_meV_per_atom": 6, "cohesive_energy_eV_per_atom": 4.92, "band_gap_eV": 0.0, "states_at_fermi_level_per_eV_per_atom": 0.6, "unenhanced_sommerfeld_coefficient_mJ_per_K2_per_mol_of_atoms": 1.42, "density_g_per_cm3": 9.51, "volume_Å3_per_atom": 16.09, "magnetic_order": "none", "dimensions_of_bonding": 3, "is_polar": false, "nearest_neighbours_Å": {"Rh–As": 2.35, "Sr–As": 3.13}, "neighbours": {"Sr1": "6 As at 3.15 Å [SrAs₆ trigonal prism]", "Sr2": "6 As at 3.13 Å and 6 Rh at 3.19 Å [SrAs₆ trigonal prism]", "Rh1": "4 As (1 at 2.48, 1 at 2.49 and 2 at 2.54 Å), 5 Rh (2 at 2.82, 1 at 2.84 and 2 at 2.92 Å) and 2 Sr at 3.19 Å [RhAs₄ tetrahedron, angles 101 to 117°]", "Rh2": "4 As (1 at 2.35, 1 at 2.41 and 2 at 2.50 Å) and 7 Rh at 2.84 to 3.01 Å [RhAs₄ tetrahedron, angles 98 to 115°]", "Rh3": "4 As (1 at 2.46 and 3 at 2.55 Å) and 5 Rh (2 at 2.82, 2 at 2.85 and 1 at 2.87 Å) [RhAs₄ tetrahedron, angles 100 to 117°]", "Rh4": "5 As (1 at 2.43, 2 at 2.55 and 2 at 2.95 Å) and 7 Rh at 2.87 to 3.01 Å", "As1": "9 Rh (3 at 2.35 and 6 at 2.95 Å) [AsRh₃ trigonal plane]", "As2 and As3": "7 Rh at 2.41 to 2.55 Å and 2 Sr at 3.13 to 3.15 Å"}, "shortest_distances_of_other_pairs_Å": {"Sr–Sr": 3.91}, "lowest_mixture_of_other_formulas": [{"formula": "Sr6Rh30As19", "space_group": "P3", "share_of_atoms": 0.873, "formation_energy_eV_per_atom": -0.72, "structure_is_from": "the Materials Project"}, {"formula": "Rh2As", "space_group": "Fm-3m", "share_of_atoms": 0.095, "formation_energy_eV_per_atom": -0.525, "structure_is_from": "the Materials Project"}, {"formula": "Rh", "share_of_atoms": 0.032}], "energy_above_that_mixture_meV_per_atom": -2}, "notes_on_the_results": {"notes": ["Through its 6 As, each Sr shares faces with 2 Sr, edges with 12 Rh, and corners with 18 Rh. Through their 4 As, Rh1 and Rh3 each share edges with 3 Sr and 5 Rh, and corners with 2 Sr and 14 Rh (Rh–As–Rh 100 to 148°). Through its 4 As, Rh2 shares edges with 1 Sr and 7 Rh, and corners with 4 Sr and 12 Rh (Rh–As–Rh 103 to 148°). Through its 5 As, Rh4 shares edges with 1 Sr and 11 Rh, and corners with 4 Sr and 12 Rh (Rh–As–Rh 116 to 144°).", "The crystal lies 6 meV per atom above another structure of this formula, one built by analogy with a form of Dy₂Rh₁₂As₇, in space group P-3. That structure has a formation energy of −0.686 eV per atom and 16.1 Å³ per atom, and is listed with 21 atoms in its primitive cell. On its own mesh of k-points, that structure's gap is zero in r²SCAN.", "The relaxed crystal is itself among the listed phases, one from Alexandria.", "No lower state came from starting with parallel or opposed spins."]}, "run_times": {"relaxation_and_ground_state": ["The learned potential PET-MAD, first guess at the structure, which DFT may not use (21 atoms): 17 s on 4 vCPUs (AMD EPYC).", "r²SCAN single point, 2 runs (spin-polarised): 20 s (21 atoms, 54 k-points) and 33 s (42 atoms, 80 k-points, light settings) on 16 vCPUs.", "r²SCAN single point, 14 runs (21 atoms): from 30 s (160 k-points, light settings) to 97 s (144 k-points, spin-polarised, light settings) on 4 vCPUs, summing to 15 min.", "r²SCAN single point (21 atoms, 144 k-points, spin-polarised, light settings): 4 s on one H100 GPU.", "r²SCAN relaxation (21 atoms, 160 k-points, 6 steps): 4 s on one H100 GPU.", "r²SCAN single point with band energies (21 atoms, 160 k-points, bands at 113 k-points): 85 s on 4 vCPUs (AMD EPYC 9R45).", "Together these used 81 vCPU-minutes and 8 s of an H100."]}}